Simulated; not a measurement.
{"formula": "NpSnCl6", "space_group": "R-3", "property": "refractive index and optical absorption", "method": {"name": "r²SCAN+rVV10 by independent particles, moved to HSE06's gap, without excitons, local fields, phonons or spin–orbit coupling", "program": "dft", "known_error": "We have no test on magnets, and in our tests on 54 other crystals with direct gaps over 1.2 eV, it missed the refractive index measured below the gap by 3% on average."}, "notes": ["In a magnet one shift for all transitions is crude, and those within an ion's own shell, which colour many such crystals, are missing. With Np, spin–orbit coupling could lower the edge by anything from almost nothing to about 1.2 eV, and no value from this spectrum is corrected for that. If p, d or f levels of Np form a band edge, spin–orbit coupling mixes them, which can brighten a weak or forbidden transition, though not one that parity forbids. r²SCAN+rVV10 misplaces the f levels of Np, so the transitions from or to them are unreliable.", "Spin–orbit coupling, which is left out, splits a partly filled f shell, and may change the gap and this spectrum markedly.", "The onsets share the error of HSE06's gap. We have no test on such magnets, and in our tests on four magnetic dioxides of actinides HSE06 missed the measured gap by 0.3 eV on average.", "Coordinates of k are in the reciprocal axes of the conventional cell.", "The remaining notes are on the crystal's structure and ground state.", "A partly filled 5f shell has several states in r²SCAN, and a calculation can end in one that is up to 0.1 eV per atom above the lowest, with another gap and another ranking of the magnetic orders.", "The ground state's moments on neptunium are the spins alone, without the orbital moments that spin–orbit coupling brings. The real moments on neptunium, and their order, may be quite different, or they may vanish.", "r²SCAN puts the filled 5f levels of neptunium too high and the empty ones too low, so the real gap may be much wider than r²SCAN's, as it was by 1.5 to 2 eV in our tests of three dioxides.", "r²SCAN+rVV10 can choose the wrong magnetic order, or give one to a crystal that really has none."], "caution": "The crystal's structure or ground state is in some doubt; see the notes after the results.", "values": {"refractive_index_at_long_wavelengths": 2.03, "electronic_permittivity": 4.14, "refractive_index_at_589_nm": 2.17, "refractive_index_at_589_nm_by_polarisation": {"across c": 2.16, "along c": 2.2}, "birefringence_at_long_wavelengths": 0.022, "birefringence_at_589_nm": 0.038, "abbe_number": null, "onset_of_direct_absorption_at_1_per_μm_eV": 2.54, "onset_above_band_gap_eV": 0.2, "onset_of_direct_absorption_at_10_per_μm_eV": 2.64, "direct_absorption_at_589_nm_per_μm": 0, "efficiency_of_an_ideal_solar_cell_0.5_μm_thick_by_direct_absorption_percent": 10.0}, "structure": {"cell": {"a": 6.567, "c": 18.584}, "sites": [["Np", "3a", 0, 0, 0], ["Sn", "3b", 0, 0, 0.5], ["Cl", "18f", 0.0216, 0.3359, 0.9192]], "relaxed_in": "r²SCAN+rVV10", "starting_structure": "a calculated one from the Open Quantum Materials Database"}, "ground_state": {"method": "r²SCAN+rVV10", "program": "dft", "energy_above_hull_meV_per_atom": 53, "magnetic_order": "ferromagnetic", "kind_of_order_is_decided_in_this_method": false}, "notes_on_the_results": {"notes": ["Every transition is moved up by 1.09 eV, which makes the least direct gap 2.54 eV, as in HSE06. The band gap in HSE06 is 2.34 eV, and without phonons nothing is absorbed between the two.", "The transition across r²SCAN+rVV10's least direct gap, at a point near k = (0.19, 0, 1.23), is weak: its Kane energy 2|p|²/m is 0.10 eV, as a mean over polarisations (0.07 across c and 0.15 along c). The first transition at that point whose mean Kane energy is 1 eV or more lies 2.26 eV higher. But absorption is strong just above that gap, so the transition across the least direct gap doesn't describe the edge.", "Up to 10 eV, the mean ε₂, smoothed by 0.1 eV, has 5 peaks, of which the lowest in energy and the most prominent are 2.1 at 2.7 eV, 1.4 at 3.9 eV, 5.2 at 5.5 eV and 4.9 at 7.5 eV.", "The mean index rises by 0.3834 from 656 to 486 nm, for an Abbe number of 3.1, which doesn't count, since the crystal absorbs at or near those wavelengths.", "Sunlight (AM1.5G) offers 8.3 mA/cm² above the band gap of 2.34 eV, of which a film 500 nm thick on a mirror, with no reflection at its front, absorbs 5.4 by direct transitions. With only the radiative loss of a perfect absorber with that gap, a film's efficiency would be 10.0%.", "The remaining notes are on the crystal's structure and ground state.", "The magnetic order is undecided, since the lowest states are too close to rank with confidence.", "The gap depends on the order: in r²SCAN+rVV10 and on the same k-points, another state, with opposed spins and no net moment, has a gap that is 0.09 eV wider."]}, "run_times": {"this_property": ["HSE06 single point with band energies, 2 runs (8 atoms, 50 k-points, bands at 3 k-points, spin-polarised): 1.9 to 3.2 min each on 16 vCPUs.", "PBEsol+U single point, 2 runs (8 atoms, 16 k-points, spin-polarised): 5 to 7 s each on 4 vCPUs (AMD EPYC).", "PBEsol+U search for the lowest filling of the orbitals (8 atoms, 16 k-points, spin-polarised, light settings): 19 s on 4 vCPUs (AMD EPYC).", "r²SCAN+rVV10 single point with independent-particle optics, 2 runs (8 atoms, 200 k-points, spin-polarised): 41 s (1 k-point for the optics, 26 empty bands) and 2.7 min (54 empty bands, k·p interpolation between the k-points) on 16 vCPUs (AMD EPYC).", "Together these used 2.3 vCPU-hours."]}}